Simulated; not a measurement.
{"formula": "HfNi9Al2", "space_group": "P4/mmm", "property": "magnetocrystalline anisotropy and orbital moments", "method": {"name": "r²SCAN with spin–orbit coupling, in the projected form, by second variation, summed by tetrahedra, without the spins' canting", "program": "dft", "known_error": "On 20 ferromagnetic metals in our tests, given their measured structures and orders, it had the measured easy direction for 16 and the anisotropy constant within a factor of two for 10, but another order can reverse its sign. r²SCAN has no unique form for spins that can tilt. On 60 random magnets with small cells, in the DFT code but with smearing, older PAW data and coarser k-meshes, the spin–orbit part in its multicollinear form, which we trust less, differed from the projected form's by a median of 21%, and had the other sign for 6."}, "notes": ["These values belong to the calculated collinear order, which may well not be the real one, and another order would have others.", "With so heavy an element, second variation can be a third off a self-consistent result.", "The anisotropy is for 0 K, and includes the dipolar energy. We haven't tested the orbital moments against measurements.", "An element's sites are numbered as they come in the structure.", "The remaining notes are on the crystal's structure and ground state.", "r²SCAN can give a metal moments that are too large, or that the real one lacks, and can choose the wrong order."], "caution": "The crystal's structure or ground state is in some doubt; see the notes after the results.", "structure": {"cell": {"a": 3.604, "c": 10.624}, "sites": [["Hf", "1a", 0, 0, 0], ["Ni", "1c", 0.5, 0.5, 0], ["Ni", "2e", 0, 0.5, 0.5], ["Ni", "2h", 0.5, 0.5, 0.339], ["Ni", "4i", 0, 0.5, 0.1783], ["Al", "2g", 0, 0, 0.3395]], "relaxed_in": "r²SCAN", "starting_structure": "a calculated one from the Alexandria database"}, "values": {"anisotropy_constant_MJ_per_m3": -0.081, "anisotropy_energy_meV_per_magnetic_atom": -0.017, "easy_plane_at_right_angles_to": "c", "direction_is_clear_of_the_k_point_error": true, "spin_magnetisation_T": 0.13, "orbital_moments_μB": {"spins along c": {"Hf": -0.003, "Ni2": 0.021, "Ni3": 0.018, "Ni4": 0.012}, "spins along a": {"Hf": -0.003, "Ni2": 0.018, "Ni3": 0.024, "Ni4": 0.009}}}, "ground_state": {"method": "r²SCAN", "program": "dft", "energy_above_hull_meV_per_atom": 8, "magnetic_order": "ferromagnetic", "kind_of_order_is_decided_in_this_method": false}, "notes_on_the_results": {"notes": ["Spin–orbit coupling is added to the collinear state by second variation. In r²SCAN the spin moments within atomic spheres are Hf −0.04, Ni2 0.34, Ni3 0.34, Ni4 0.16 μB.", "The spins lie in the plane at right angles to c. Along c they cost 0.0174 meV per magnetic atom more, so K = −0.081 MJ/m³, to within about 0.024 from the k-points and how they are summed.", "In meV per magnetic atom, the energy along a less that along c is made of −0.0069 from spin–orbit coupling in second variation with smearing, −0.0101 from removing the smearing and −0.0004 from the dipolar fields between the atoms (without a sample's shape). Half the change in each element's spin–orbit energy is Hf −0.0095, Ni +0.0036, Al −0.0001. That splits what two elements cause together equally between them, and would add up to the first part if second order were exact. The shares leave out what removing the smearing adds, so they are at best a rough guide to which element causes the anisotropy.", "Orbital moments are means over a site's atoms, projected on orthogonalised (Löwdin) atomic orbitals, in second variation, and positive where parallel to the atom's spin.", "The anisotropy field 2|K|/M would be 1.52 T, but no field, magnetic hardness or energy product is given as a value where μ₀M is under 0.2 T.", "The dipolar part is summed over the spin density of the run without spin–orbit coupling. It leaves out each atom's field on itself, taking an atom to be all the points that lie nearest to it.", "In its projected form, r²SCAN sees the spin density only along the direction that is being tested, so a tilt of the spins away from that direction has no exchange field. Symmetry lets the spins cant when they lie along some of these directions. The projected form leaves out the energy of that canting, which can exceed the whole anisotropy, and reverse its sign.", "The finest k-mesh has 2,304 points. The directions' energies are summed on it by tetrahedra, which have no smearing but converge more slowly with the k-mesh. The density, the spin and orbital moments and the elements' shares have a Gaussian smearing of 0.1 eV. The PAW data and the cutoff, of 528 eV, are the defaults of the DFT code.", "The remaining notes are on the crystal's structure and ground state.", "The magnetic order is undecided, since the lowest states are too close to rank with confidence."]}, "run_times": {"this_property": ["r²SCAN single point (12 atoms, 288 k-points, spin-polarised): 27 s on 4 vCPUs (Intel Xeon).", "NumPy and SciPy, dipolar sum over the spin density: 7 s on 4 vCPUs (Intel Xeon).", "r²SCAN single point with force-theorem magnetic anisotropy, continued from the converged state (12 atoms, 288 k-points, 2,304-point k-mesh for the non-self-consistent bands, spin-polarised): 3.9 min on 4 vCPUs (Intel Xeon).", "Together these used 18 vCPU-minutes."]}}